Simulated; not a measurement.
{"formula": "CuInO2", "space_group": "R-3m", "property": "point defect", "of": {"defect": "Mg on Cu's site"}, "method": {"name": "r²SCAN supercell at one k-point, searched from several starting structures in PBEsol, corrected for its size, and set against HSE06's band edges", "program": "VASP 6.6.1, with our DFT code for the band edges and the permittivity, and pydefect 0.10.1 for the correction", "known_error": "Twenty donors' levels were 0.15 eV from measured ones on average, but the seven deeper than 0.1 eV were 0.4 off and the worst 1.4; formation energies were 0.5 eV off for Schottky and Frenkel pairs, nearly all in halides, and a like calculation of neutral oxygen vacancies was 0.8 eV off."}, "notes": ["Charges from +1 to −1 were calculated, in a supercell of 64 atoms whose images lie 9.6 Å apart. There, at one mean-value k-point, away from Γ, VASP relaxed six defect structures with PBEsol, and then, with r²SCAN, the best at each charge that the defect held. A relaxation stops, often at its first step in the second functional, once it is predicted to gain under 4 meV more in the first or 8 meV in the second, and that gain is counted. One that runs out of steps may have up to 50 meV left. The size correction (after Kumagai and Oba) uses a static permittivity of 6.7 to 9.0 by axis.", "O₂ is taken as no richer than at 1000 K and 1 bar, and all else is at 0 K.", "Only the nearest neighbours are listed, so longer bonds may be left out.", "The remaining notes are on the crystal's structure and ground state.", "r²SCAN binds monovalent Cu in oxides too weakly against divalent Cu and the metal, by about 0.1 eV for each Cu atom in our test against measurement. So it makes Cu₂O unstable against CuO and Cu, though the real one is stable.", "r²SCAN puts Cu's and Ag's filled d levels too high, so such a compound's gap is typically 0.8 to 1.5 eV too narrow, and can close."], "caution": "Some of these results are doubtful; see the notes after them.", "structure": {"cell": {"a": 3.307, "c": 17.318}, "sites": [["Cu", "3a", 0, 0, 0], ["In", "3b", 0, 0, 0.5], ["O", "6c", 0, 0, 0.1056]], "relaxed_in": "r²SCAN", "starting_structure": "a measured one from the Crystallography Open Database"}, "values": {"host_band_gap_eV": 1.69, "stable_charges": [1, 0], "transition_levels": [{"charges": "+1/0", "above_valence_band_eV": 1.59, "below_conduction_band_eV": 0.1, "kind": "shallow donor"}], "formation_energy_with_fermi_level_at_valence_band_top_eV": {"+1": 1.0, "0": 2.59}, "formation_energy_with_fermi_level_in_mid_gap_eV": 1.85, "growth_for_these_energies": {"favours_the_defect": "most", "chemical_potentials_from_elements_at_0_K_eV": {"Mg": -4.4, "Cu": 0.0}, "in_equilibrium_with": ["the phases into which the crystal would decompose, in its place", "elemental Cu", "solid In₂O₃ from the Materials Project", "solid MgO from the Materials Project"]}}, "ground_state": {"method": "r²SCAN", "program": "our DFT code", "energy_above_hull_meV_per_atom": 21, "magnetic_order": "none"}, "notes_on_the_results": {"notes": ["Aligned by the mean electrostatic potential, HSE06's valence-band top lies 0.78 eV below r²SCAN's, and its conduction-band bottom 0.20 eV above r²SCAN's, whose gap is 0.70 eV with the supercell's settings. Unless it is said below, a deep level stays put while those edges move, so its depth changes by that edge's shift.", "The level (+1/0) is shallow: no deeper state of its electron was found by a search that began in PBEsol, and a hydrogen-like model with a calculated band mass of 0.5 free-electron masses binds it by roughly 0.1 eV.", "At a charge of +1, it has 2 O at 1.88 Å, where Cu had 2 O at 1.83 Å.", "These energies put the crystal 21 meV per atom above its competing phases of other formulas, which is within the functional's error, so it is taken as level with them, which narrows the chemical potentials' range or fixes them.", "At a charge of −1 the extra electrons spread widely from each of the search's usual starting structures that settled in PBEsol, whose conduction band lies too low. So two distorted starting structures were relaxed again at a k-point where that band lies 0.73 eV higher. None gave a settled structure with those electrons localised in the gap. A DX centre isn't ruled out."]}, "run_times": {"this_property": ["Our DFT code, r²SCAN single point (4 atoms, 196 k-points): 5 s on 4 vCPUs (AMD EPYC).", "Our DFT code, HSE06 single point with band energies (4 atoms, 256 k-points, bands at 2 k-points): 20 s on 16 vCPUs (AMD EPYC).", "Our DFT code, r²SCAN single point with band energies (4 atoms, 432 k-points, bands at 4 k-points): 5 s on 4 vCPUs (AMD EPYC).", "Our DFT code, r²SCAN DFPT Γ-point phonons, permittivity and Born charges with their ground state (4 atoms, 500 k-points, further k-points of its own for the field's response): 23 s on 16 vCPUs (AMD EPYC).", "pydefect, finite-size charge corrections, 5 runs: 2 s each on 4 vCPUs (AMD EPYC), summing to 10 s.", "Its runs, timed or not, include those on the perfect crystal, and any on an element, but not those behind its hull of competing phases."]}}